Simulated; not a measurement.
{"formula": "ThRhSi3", "space_group": "I4mm", "property": "electric field gradients and quadrupole couplings", "method": {"name": "r²SCAN", "program": "dft", "known_error": "In our tests on 74 crystals, 83 quadrupole couplings of various elements lay typically 10% from the measured ones, and within 25% four times in five, though small ones can be far off."}, "notes": ["The gradients are for atoms at rest. Vzz is the tensor's principal value of largest size. A coupling is the size of eQVzz/h, for the isotope's tabulated quadrupole moment Q (Stone, IAEA, INDC(NDS)-0833, 2021). A site's number counts its element's sites in the structure's order.", "Spin–orbit coupling is left out, which can move the gradients at and beside Th. In our tests it moved some heavy elements' by next to nothing, and Bi's in Bi₂Se₃ by over half.", "We haven't compared a gradient at Th with measurement, so the known error doesn't cover it."], "caution": "Some of these results are doubtful; see the notes after them.", "values": {"sites": {"Th": {"Vzz_1e21_V_per_m2": 5.94, "asymmetry": 0.0, "Vzz_axis": "along c (towards a neighbouring Rh)", "isotope": "229Th", "quadrupole_coupling_size_MHz": 447, "highest_NQR_line_MHz": 134}, "Rh": {"Vzz_1e21_V_per_m2": -1.32, "asymmetry": 0.0}, "Si1": {"Vzz_1e21_V_per_m2": -1.98, "asymmetry": 0.0}, "Si2": {"Vzz_1e21_V_per_m2": 5.03, "asymmetry": 0.05}}}, "structure": {"cell": {"a": 4.262, "c": 9.665}, "sites": [["Th", "2a", 0, 0, 0], ["Rh", "2a", 0, 0, 0.3439], ["Si", "2a", 0, 0, 0.5894], ["Si", "4b", 0, 0.5, 0.2357]], "relaxed_in": "r²SCAN", "starting_structure": "a calculated one from the Materials Project"}, "ground_state": {"method": "r²SCAN", "program": "dft", "energy_above_hull_meV_per_atom": 0, "magnetic_order": "none"}, "notes_on_the_results": {"notes": ["At Rh, Si1 and Si2, a coarser mesh of k-points may change the gradient by up to a quarter, or by 0.04 × 10²¹ V/m² where it is small."]}, "run_times": {"this_property": ["r²SCAN single point with electric field gradients, 2 runs (5 atoms): 16 s (2,025 k-points) and 25 s (4,500 k-points) on 4 vCPUs (AMD EPYC)."]}}